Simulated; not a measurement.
{"formula": "Y4Ir3Pd", "space_group": "P4/mmm", "property": "magnetic moments under pressure", "method": {"name": "r²SCAN, from cells of slightly less and more volume with the shape and atoms relaxed, at 0 K", "program": "dft", "known_error": "In our tests of r²SCAN on three strongly magnetic metals, the net moment's fall with pressure was within 12% of the measured one in two of them, but three times too small in YFe₂, and in 29 crystals whose d ln m/d ln V was 1 or more, another meta-GGA found no magnetic order in half, and typically differed by a factor of two in the rest."}, "notes": ["The values leave out spin–orbit coupling."], "caution": "The crystal's structure or ground state is in some doubt; see the notes after the results.", "structure": {"cell": {"a": 4.83, "c": 6.946}, "sites": [["Y", "4i", 0, 0.5, 0.2466], ["Ir", "1a", 0, 0, 0], ["Ir", "1b", 0, 0, 0.5], ["Ir", "1c", 0.5, 0.5, 0], ["Pd", "1d", 0.5, 0.5, 0.5]], "relaxed_in": "r²SCAN", "starting_structure": "a calculated one from the Alexandria database"}, "values": {"log_moment_slope_with_log_volume": 5.77, "hydrostatic_bulk_modulus_GPa": 127}, "ground_state": {"method": "r²SCAN", "program": "dft", "energy_above_hull_meV_per_atom": 2, "magnetic_order": "ferromagnetic", "kind_of_order_is_decided_in_this_method": false}, "notes_on_the_results": {"notes": ["With 2% less and more volume (steps of 0.02 in ln V), and the shape and atoms relaxed, in the same magnetic order, the pressure changes by +2.65 and −2.42 GPa, which is a bulk modulus of 127 GPa. Each 1% of volume changes a by 0.37% and c by 0.25%.", "The integral of the spin density's size, which is 0.08 μB per atom, changes by −10.14% when squeezed and by +12.94% when stretched, so d ln m/d ln V is 5.77. The net moment changes by −0.030 and +0.038 μB per formula unit.", "The remaining notes are on the crystal's structure and ground state.", "The magnetic order is undecided, since the lowest states are too close to rank with confidence. DFT often gives a metal weak moments that the real one lacks, so this one's may not be real."]}, "run_times": {"this_property": ["r²SCAN relaxation in a fixed cell, 7 runs (8 atoms, 500 k-points, spin-polarised): from 14 s (1 step) to 69 s (3 steps) on 16 vCPUs, summing to 3.8 min."]}}